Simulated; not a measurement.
{"material": "amorphous Al₀.₆Hf₀.₄O₁.₇ on 4H-SiC", "family": "amorphous insulators on GaN and silicon carbide", "design": {"channel": "4H-SiC", "host": "Al", "guest": "Hf", "share": 0.4, "nitrogen": 0}, "what": "one periodic stack of amorphous Al₀.₆Hf₀.₄O₁.₇ and 4H-SiC(0001), with two interfaces", "formula": "Al24Hf16C120H24O80Si120", "method": "Quenched from the melt with the learned potential PET-MAD, and partly relaxed in r²SCAN with the channel's inner planes held. The barriers use this stack's line-up, HSE06 edges for the channel, and dielectric-dependent PBE0 edges for the vibrating glass. The channel is two mirrored halves, whose backs are capped with hydrogen and face each other across a gap.", "check_against_measurements": {"summary": "Barriers for holes were compared with 18 photoemission values from three groups, mostly of simple oxides on GaN. A change of insulator within one group's values was 0.63 eV off, against 1.03 eV for predicting no change, but among the metal oxides alone it was hardly better than predicting no change. Barriers for electrons failed the same check (1.6 eV off, no better than no change), and oxynitrides, the interface's own dipole and the other properties are unchecked.", "properties": {"barrier for holes": {"bar": "missed, with an error in a change of 0.63 eV, where 0.5 was allowed and predicting no change gives 1.03", "least_change_taken_as_resolved": "0.65 eV"}}, "failed": {"barrier for electrons": "an error in a change of 1.63 eV, against a bar of 0.50 and 1.60 for predicting no change"}}, "known_limit": "Against 12 measured cases on GaN and SiC, ten of this method's conduction edges were within about 0.8 eV, as often high as low. MgO's was about 3 eV too low, and that of an oxide of Al and Ti 1.5 eV too high. So a change in the barrier for electrons between insulators was no better than predicting none.", "caveats": ["By our own rule, a cell is partly crystallised if its cations' strongest Bragg peak is over half a perfect crystal's. Glassy ones have 0.15 to 0.4 of it, and some lie between.", "The hybrid's gaps of these glasses can miss those of real films by about 2 eV either way. Silica's is 9.9 eV against a measured 8.9 (Afanas'ev and Stesmans, 2000), and MgO's barriers on GaN are 2.3 eV for holes and 0.1 for electrons, against a measured 1.2 and 2.8 (Supardan and colleagues, 2019)."], "against_photoemission": "This very pair wasn't compared. In the check's Al₂Hf₂O₇ on 4H-SiC, the insulator's conduction edge over the channel's valence edge is 0.24 eV below one group's measured value, and the barrier for holes is 1.01 eV above one group's measured value. This design may miss by another amount.", "quench_ps": 13.8, "partly_crystallised": false, "strongest_bragg_peak_of_the_cations": 0.338, "barriers_ev": {"electrons": 0.733, "holes": 2.939}, "r2scan_gap_at_one_k_point_ev": 2.528, "largest_force_left_ev_angstrom": 0.096, "structure_from_learned_potential": {"lattice_angstrom": [[9.228, 5.328, 0.0], [-9.228, 5.328, 0.0], [0.0, 0.0, 44.99]], "sites_fractional": [["Si", 0.9948, 0.4966, 0.61], ["Si", 0.1649, 0.8314, 0.6092], ["Si", 0.9944, 0.9958, 0.6094], ["Si", 0.1644, 0.3344, 0.61], ["Si", 0.33, 0.6686, 0.6126], ["Si", 0.3273, 0.1634, 0.6102], ["Si", 0.5029, 0.4979, 0.6118], ["Si", 0.6606, 0.8315, 0.6076], ["Si", 0.4965, 0.0028, 0.6071], ["Si", 0.6646, 0.3337, 0.6085], ["Si", 0.8328, 0.6696, 0.6076], ["Si", 0.83, 0.1678, 0.6095], ["C", 0.1639, 0.6639, 0.5964], ["C", 0.3293, 0.9994, 0.5945], ["C", 0.1612, 0.1648, 0.596], ["C", 0.3354, 0.5026, 0.5978], ["C", 0.495, 0.8325, 0.5954], ["C", 0.4956, 0.3301, 0.596], ["C", 0.664, 0.6664, 0.5949], ["C", 0.8302, 0.9998, 0.5959], ["C", 0.6658, 0.1685, 0.5945], ["C", 0.8309, 0.5014, 0.5948], ["C", 0.9991, 0.8339, 0.5946], ["C", 0.9973, 0.3318, 0.5952], ["Si", 0.1664, 0.6659, 0.5539], ["Si", 0.3325, 0.0001, 0.5531], ["Si", 0.1655, 0.1661, 0.5537], ["Si", 0.3341, 0.501, 0.5546], ["Si", 0.4983, 0.8322, 0.5533], ["Si", 0.4988, 0.3326, 0.5537], ["Si", 0.6656, 0.666, 0.5531], ["Si", 0.8334, 0.0004, 0.5533], ["Si", 0.6668, 0.1675, 0.5529], ["Si", 0.8332, 0.5004, 0.5531], ["Si", 0.0002, 0.8336, 0.5529], ["Si", 0.9995, 0.333, 0.5535], ["C", 0.1667, 0.5, 0.5393], ["C", 0.3333, 0.8333, 0.5393], ["C", 0.1667, 1.0, 0.5393], ["C", 0.3333, 0.3333, 0.5393], ["C", 0.5, 0.6667, 0.5393], ["C", 0.5, 0.1667, 0.5393], ["C", 0.6667, 0.5, 0.5393], ["C", 0.8333, 0.8333, 0.5393], ["C", 0.6667, 1.0, 0.5393], ["C", 0.8333, 0.3333, 0.5393], ["C", 0.0, 0.6667, 0.5393], ["C", 0.0, 0.1667, 0.5393], ["Si", 0.1667, 0.5, 0.4972], ["Si", 0.3333, 0.8333, 0.4972], ["Si", 0.1667, 1.0, 0.4972], ["Si", 0.3333, 0.3333, 0.4972], ["Si", 0.5, 0.6667, 0.4972], ["Si", 0.5, 0.1667, 0.4972], ["Si", 0.6667, 0.5, 0.4972], ["Si", 0.8333, 0.8333, 0.4972], ["Si", 0.6667, 1.0, 0.4972], ["Si", 0.8333, 0.3333, 0.4972], ["Si", 0.0, 0.6667, 0.4972], ["Si", 0.0, 0.1667, 0.4972], ["C", 0.1667, 0.6667, 0.4832], ["C", 0.3333, 0.0, 0.4832], ["C", 0.1667, 0.1667, 0.4832], ["C", 0.3333, 0.5, 0.4832], ["C", 0.5, 0.8333, 0.4832], ["C", 0.5, 0.3333, 0.4832], ["C", 0.6667, 0.6667, 0.4832], ["C", 0.8333, 0.0, 0.4832], ["C", 0.6667, 0.1667, 0.4832], ["C", 0.8333, 0.5, 0.4832], ["C", 0.0, 0.8333, 0.4832], ["C", 0.0, 0.3333, 0.4832], ["Si", 0.1667, 0.6667, 0.4412], ["Si", 0.3333, 0.0, 0.4412], ["Si", 0.1667, 0.1667, 0.4412], ["Si", 0.3333, 0.5, 0.4412], ["Si", 0.5, 0.8333, 0.4412], ["Si", 0.5, 0.3333, 0.4412], ["Si", 0.6667, 0.6667, 0.4412], ["Si", 0.8333, 0.0, 0.4412], ["Si", 0.6667, 0.1667, 0.4412], ["Si", 0.8333, 0.5, 0.4412], ["Si", 0.0, 0.8333, 0.4412], ["Si", 0.0, 0.3333, 0.4412], ["C", 1.0, 0.5, 0.4274], ["C", 0.1667, 0.8333, 0.4274], ["C", 0.0, 0.0, 0.4274], ["C", 0.1667, 0.3333, 0.4274], ["C", 0.3333, 0.6667, 0.4274], ["C", 0.3333, 0.1667, 0.4274], ["C", 0.5, 0.5, 0.4274], ["C", 0.6667, 0.8333, 0.4274], ["C", 0.5, 1.0, 0.4274], ["C", 0.6667, 0.3333, 0.4274], ["C", 0.8333, 0.6667, 0.4274], ["C", 0.8333, 0.1667, 0.4274], ["Si", 1.0, 0.5, 0.3853], ["Si", 0.1667, 0.8333, 0.3853], ["Si", 0.0, 0.0, 0.3853], ["Si", 0.1667, 0.3333, 0.3853], ["Si", 0.3333, 0.6667, 0.3853], ["Si", 0.3333, 0.1667, 0.3853], ["Si", 0.5, 0.5, 0.3853], ["Si", 0.6667, 0.8333, 0.3853], ["Si", 0.5, 1.0, 0.3853], ["Si", 0.6667, 0.3333, 0.3853], ["Si", 0.8333, 0.6667, 0.3853], ["Si", 0.8333, 0.1667, 0.3853], ["C", 0.1667, 0.6667, 0.3712], ["C", 0.3333, 0.0, 0.3712], ["C", 0.1667, 0.1667, 0.3712], ["C", 0.3333, 0.5, 0.3712], ["C", 0.5, 0.8333, 0.3712], ["C", 0.5, 0.3333, 0.3712], ["C", 0.6667, 0.6667, 0.3712], ["C", 0.8333, 0.0, 0.3712], ["C", 0.6667, 0.1667, 0.3712], ["C", 0.8333, 0.5, 0.3712], ["C", 0.0, 0.8333, 0.3712], ["C", 0.0, 0.3333, 0.3712], ["H", 0.1667, 0.6667, 0.3475], ["H", 0.3333, 0.0, 0.3475], ["H", 0.1667, 0.1667, 0.3475], ["H", 0.3333, 0.5, 0.3475], ["H", 0.5, 0.8333, 0.3475], ["H", 0.5, 0.3333, 0.3475], ["H", 0.6667, 0.6667, 0.3475], ["H", 0.8333, 0.0, 0.3475], ["H", 0.6667, 0.1667, 0.3475], ["H", 0.8333, 0.5, 0.3475], ["H", 0.0, 0.8333, 0.3475], ["H", 0.0, 0.3333, 0.3475], ["Si", 0.0015, 0.5045, 0.9995], ["Si", 0.1679, 0.8365, 0.002], ["Si", 0.9953, 0.0005, 0.0008], ["Si", 0.167, 0.3367, 0.9999], ["Si", 0.3341, 0.6687, 0.0009], ["Si", 0.3353, 0.1697, 0.0007], ["Si", 0.5018, 0.5036, 0.0014], ["Si", 0.6687, 0.8369, 0.0007], ["Si", 0.5036, 0.0081, 0.9978], ["Si", 0.667, 0.3371, 0.999], ["Si", 0.8283, 0.6657, 0.999], ["Si", 0.8426, 0.1746, 0.9983], ["C", 0.1689, 0.6701, 0.0145], ["C", 0.3356, 0.0035, 0.0142], ["C", 0.1662, 0.1684, 0.0134], ["C", 0.3344, 0.5023, 0.0141], ["C", 0.5001, 0.8379, 0.0127], ["C", 0.5008, 0.3359, 0.0142], ["C", 0.6664, 0.6689, 0.0149], ["C", 0.8334, 0.0045, 0.0145], ["C", 0.6714, 0.1718, 0.0123], ["C", 0.8332, 0.5019, 0.0132], ["C", 0.9976, 0.8332, 0.0135], ["C", 0.0041, 0.3398, 0.0141], ["Si", 0.167, 0.667, 0.0563], ["Si", 0.3342, 0.0007, 0.0561], ["Si", 0.1663, 0.167, 0.0558], ["Si", 0.3333, 0.5003, 0.0562], ["Si", 0.4999, 0.8346, 0.0555], ["Si", 0.5004, 0.3337, 0.0561], ["Si", 0.6669, 0.667, 0.0563], ["Si", 0.8334, 0.0011, 0.056], ["Si", 0.6678, 0.1677, 0.055], ["Si", 0.8331, 0.5, 0.0555], ["Si", 0.999, 0.8328, 0.0559], ["Si", 0.0004, 0.3343, 0.0558], ["C", 0.1667, 0.5, 0.0698], ["C", 0.3333, 0.8333, 0.0698], ["C", 0.1667, 1.0, 0.0698], ["C", 0.3333, 0.3333, 0.0698], ["C", 0.5, 0.6667, 0.0698], ["C", 0.5, 0.1667, 0.0698], ["C", 0.6667, 0.5, 0.0698], ["C", 0.8333, 0.8333, 0.0698], ["C", 0.6667, 1.0, 0.0698], ["C", 0.8333, 0.3333, 0.0698], ["C", 0.0, 0.6667, 0.0698], ["C", 0.0, 0.1667, 0.0698], ["Si", 0.1667, 0.5, 0.1119], ["Si", 0.3333, 0.8333, 0.1119], ["Si", 0.1667, 1.0, 0.1119], ["Si", 0.3333, 0.3333, 0.1119], ["Si", 0.5, 0.6667, 0.1119], ["Si", 0.5, 0.1667, 0.1119], ["Si", 0.6667, 0.5, 0.1119], ["Si", 0.8333, 0.8333, 0.1119], ["Si", 0.6667, 1.0, 0.1119], ["Si", 0.8333, 0.3333, 0.1119], ["Si", 0.0, 0.6667, 0.1119], ["Si", 0.0, 0.1667, 0.1119], ["C", 0.1667, 0.6667, 0.1259], ["C", 0.3333, 0.0, 0.1259], ["C", 0.1667, 0.1667, 0.1259], ["C", 0.3333, 0.5, 0.1259], ["C", 0.5, 0.8333, 0.1259], ["C", 0.5, 0.3333, 0.1259], ["C", 0.6667, 0.6667, 0.1259], ["C", 0.8333, 0.0, 0.1259], ["C", 0.6667, 0.1667, 0.1259], ["C", 0.8333, 0.5, 0.1259], ["C", 0.0, 0.8333, 0.1259], ["C", 0.0, 0.3333, 0.1259], ["Si", 0.1667, 0.6667, 0.1679], ["Si", 0.3333, 0.0, 0.1679], ["Si", 0.1667, 0.1667, 0.1679], ["Si", 0.3333, 0.5, 0.1679], ["Si", 0.5, 0.8333, 0.1679], ["Si", 0.5, 0.3333, 0.1679], ["Si", 0.6667, 0.6667, 0.1679], ["Si", 0.8333, 0.0, 0.1679], ["Si", 0.6667, 0.1667, 0.1679], ["Si", 0.8333, 0.5, 0.1679], ["Si", 0.0, 0.8333, 0.1679], ["Si", 0.0, 0.3333, 0.1679], ["C", 1.0, 0.5, 0.1818], ["C", 0.1667, 0.8333, 0.1818], ["C", 0.0, 0.0, 0.1818], ["C", 0.1667, 0.3333, 0.1818], ["C", 0.3333, 0.6667, 0.1818], ["C", 0.3333, 0.1667, 0.1818], ["C", 0.5, 0.5, 0.1818], ["C", 0.6667, 0.8333, 0.1818], ["C", 0.5, 1.0, 0.1818], ["C", 0.6667, 0.3333, 0.1818], ["C", 0.8333, 0.6667, 0.1818], ["C", 0.8333, 0.1667, 0.1818], ["Si", 1.0, 0.5, 0.2239], ["Si", 0.1667, 0.8333, 0.2239], ["Si", 0.0, 0.0, 0.2239], ["Si", 0.1667, 0.3333, 0.2239], ["Si", 0.3333, 0.6667, 0.2239], ["Si", 0.3333, 0.1667, 0.2239], ["Si", 0.5, 0.5, 0.2239], ["Si", 0.6667, 0.8333, 0.2239], ["Si", 0.5, 1.0, 0.2239], ["Si", 0.6667, 0.3333, 0.2239], ["Si", 0.8333, 0.6667, 0.2239], ["Si", 0.8333, 0.1667, 0.2239], ["C", 0.1667, 0.6667, 0.2379], ["C", 0.3333, 0.0, 0.2379], ["C", 0.1667, 0.1667, 0.2379], ["C", 0.3333, 0.5, 0.2379], ["C", 0.5, 0.8333, 0.2379], ["C", 0.5, 0.3333, 0.2379], ["C", 0.6667, 0.6667, 0.2379], ["C", 0.8333, 0.0, 0.2379], ["C", 0.6667, 0.1667, 0.2379], ["C", 0.8333, 0.5, 0.2379], ["C", 0.0, 0.8333, 0.2379], ["C", 0.0, 0.3333, 0.2379], ["H", 0.1667, 0.6667, 0.2617], ["H", 0.3333, 0.0, 0.2617], ["H", 0.1667, 0.1667, 0.2617], ["H", 0.3333, 0.5, 0.2617], ["H", 0.5, 0.8333, 0.2617], ["H", 0.5, 0.3333, 0.2617], ["H", 0.6667, 0.6667, 0.2617], ["H", 0.8333, 0.0, 0.2617], ["H", 0.6667, 0.1667, 0.2617], ["H", 0.8333, 0.5, 0.2617], ["H", 0.0, 0.8333, 0.2617], ["H", 0.0, 0.3333, 0.2617], ["O", 0.8259, 0.6787, 0.6447], ["O", 0.9769, 0.3547, 0.6947], ["O", 0.0582, 0.5628, 0.8612], ["O", 0.0803, 0.9771, 0.7505], ["O", 0.8783, 0.1931, 0.9634], ["O", 0.7093, 0.1517, 0.6965], ["Al", 0.1457, 0.3668, 0.6818], ["O", 0.2017, 0.715, 0.9121], ["O", 0.697, 0.6347, 0.9121], ["O", 0.9904, 0.9953, 0.9643], ["Al", 0.6957, 0.0131, 0.8967], ["O", 0.6209, 0.7103, 0.8459], ["Al", 0.0561, 0.2342, 0.7729], ["O", 0.2054, 0.2912, 0.7489], ["O", 0.1001, 0.307, 0.8533], ["Al", 0.1722, 0.6456, 0.7637], ["Al", 0.2794, 0.6946, 0.6859], ["O", 0.5019, 0.0105, 0.6432], ["Al", 0.1682, 0.6751, 0.9481], ["Hf", 0.0844, 0.9567, 0.8736], ["Hf", 0.909, 0.1472, 0.8295], ["O", 0.1214, 0.6828, 0.7024], ["O", 0.443, 0.3076, 0.7902], ["O", 0.1567, 0.9728, 0.6995], ["O", 0.9919, 0.3195, 0.7966], ["O", 0.7865, 0.9443, 0.6923], ["O", 0.5352, 0.4962, 0.6472], ["O", 0.9765, 0.4765, 0.6455], ["O", 0.3007, 0.5954, 0.7605], ["Al", 0.0948, 0.8321, 0.7266], ["O", 0.3682, 0.78, 0.8543], ["O", 0.3168, 0.648, 0.9632], ["O", 0.3028, 0.1445, 0.6462], ["O", 0.9934, 0.8711, 0.9122], ["O", 0.6862, 0.3996, 0.7531], ["O", 0.4424, 0.0723, 0.8404], ["Hf", 0.1618, 0.0054, 0.9397], ["Al", 0.079, 0.9736, 0.7897], ["Al", 0.212, 0.7218, 0.8754], ["O", 0.7969, 0.4612, 0.6913], ["O", 0.1705, 0.8333, 0.9647], ["O", 0.8752, 0.1304, 0.7536], ["Al", 0.1593, 0.9873, 0.6608], ["O", 0.5064, 0.0313, 0.962], ["Hf", 0.8191, 0.3428, 0.7779], ["O", 0.5592, 0.3678, 0.9116], ["O", 0.6058, 0.352, 0.8507], ["O", 0.6771, 0.7779, 0.7539], ["Al", 0.0215, 0.3938, 0.8739], ["Al", 0.9516, 0.5394, 0.7144], ["O", 0.2405, 0.8355, 0.7489], ["Al", 0.5448, 0.8226, 0.843], ["Hf", 0.6605, 0.9369, 0.7743], ["Hf", 0.2393, 0.3217, 0.8852], ["O", 0.7093, 0.6627, 0.6919], ["O", 0.3794, 0.1465, 0.7333], ["Al", 0.6503, 0.5019, 0.9416], ["Al", 0.8005, 0.8199, 0.6657], ["O", 0.424, 0.8742, 0.7], ["O", 0.8327, 0.4695, 0.8087], ["Al", 0.1932, 0.1261, 0.7253], ["Hf", 0.7813, 0.841, 0.9291], ["O", 0.9185, 0.684, 0.7327], ["Al", 0.8282, 0.3348, 0.6665], ["Hf", 0.9697, 0.6433, 0.829], ["Hf", 0.3229, 0.8849, 0.8174], ["Hf", 0.7051, 0.6279, 0.7347], ["Al", 0.8081, 0.8125, 0.8326], ["O", 0.4971, 0.8581, 0.8055], ["O", 0.3722, 0.4944, 0.9092], ["O", 0.143, 0.1661, 0.9175], ["O", 0.2487, 0.0174, 0.8042], ["O", 0.5574, 0.0233, 0.7536], ["O", 0.8, 0.6525, 0.963], ["O", 0.1627, 0.8403, 0.6452], ["O", 0.3363, 0.162, 0.964], ["O", 0.6643, 0.8381, 0.6449], ["O", 0.8126, 0.1677, 0.6464], ["Al", 0.4068, 0.9798, 0.7321], ["O", 0.8615, 0.0609, 0.914], ["O", 0.6814, 0.3485, 0.6453], ["O", 0.1484, 0.6973, 0.8007], ["O", 0.18, 0.3482, 0.9629], ["O", 0.1006, 0.1946, 0.6998], ["O", 0.947, 0.8096, 0.8078], ["O", 0.3136, 0.0404, 0.9103], ["O", 0.2344, 0.1482, 0.8617], ["O", 0.6498, 0.3471, 0.9623], ["O", 0.0605, 0.1229, 0.801], ["O", 0.4864, 0.4671, 0.7367], ["Hf", 0.61, 0.5309, 0.8731], ["O", 0.4089, 0.4132, 0.8545], ["Al", 0.4934, 0.3138, 0.7536], ["Hf", 0.6078, 0.9712, 0.6724], ["O", 0.9837, 0.967, 0.6475], ["O", 0.6756, 0.0, 0.8565], ["O", 0.1536, 0.8302, 0.8537], ["O", 0.9279, 0.973, 0.8545], ["O", 0.0181, 0.5272, 0.9638], ["Al", 0.324, 0.4812, 0.7374], ["Al", 0.6955, 0.514, 0.6649], ["Al", 0.0042, 0.2132, 0.9345], ["O", 0.7238, 0.1668, 0.808], ["O", 0.6232, 0.133, 0.8986], ["O", 0.6759, 0.8352, 0.9653], ["O", 0.8567, 0.2701, 0.8602], ["O", 0.3315, 0.6862, 0.6491], ["O", 0.8234, 0.6646, 0.8543], ["Al", 0.3409, 0.5023, 0.9463], ["O", 0.163, 0.3375, 0.6457], ["O", 0.7819, 0.9402, 0.8089], ["Hf", 0.8872, 0.1406, 0.7092], ["O", 0.4962, 0.5042, 0.9639], ["Hf", 0.3956, 0.2378, 0.83], ["Hf", 0.5068, 0.169, 0.93], ["Hf", 0.6498, 0.1895, 0.8515], ["O", 0.6207, 0.8336, 0.9059], ["O", 0.072, 0.3637, 0.9085], ["O", 0.2768, 0.5245, 0.7011], ["O", 0.9949, 0.4956, 0.751]]}, "structure_after_r2scan": {"lattice_angstrom": [[9.228, 5.328, 0.0], [-9.228, 5.328, 0.0], [0.0, 0.0, 44.99]], "sites_fractional": [["Si", 0.9953, 0.4954, 0.6096], ["Si", 0.1653, 0.8301, 0.6088], ["Si", 0.9958, 0.995, 0.6089], ["Si", 0.1649, 0.3331, 0.6099], ["Si", 0.3302, 0.6667, 0.6122], ["Si", 0.3282, 0.1626, 0.61], ["Si", 0.5039, 0.4969, 0.6117], ["Si", 0.6615, 0.8305, 0.6073], ["Si", 0.4971, 0.0014, 0.6071], ["Si", 0.6652, 0.3326, 0.6083], ["Si", 0.8336, 0.6683, 0.6071], ["Si", 0.8305, 0.1667, 0.609], ["C", 0.1642, 0.6628, 0.5963], ["C", 0.3304, 0.9985, 0.5945], ["C", 0.1623, 0.1645, 0.5959], ["C", 0.3358, 0.501, 0.5978], ["C", 0.4956, 0.8314, 0.5954], ["C", 0.4963, 0.3292, 0.596], ["C", 0.6646, 0.6656, 0.5948], ["C", 0.831, 0.9988, 0.5958], ["C", 0.6659, 0.1673, 0.5944], ["C", 0.8314, 0.5003, 0.5946], ["C", 0.9998, 0.8328, 0.5943], ["C", 0.9982, 0.3309, 0.5951], ["Si", 0.1664, 0.6656, 0.5539], ["Si", 0.3328, 1.0, 0.553], ["Si", 0.1656, 0.166, 0.5536], ["Si", 0.3343, 0.5007, 0.5545], ["Si", 0.4984, 0.832, 0.5533], ["Si", 0.4989, 0.3323, 0.5537], ["Si", 0.6656, 0.6659, 0.5531], ["Si", 0.8336, 0.0004, 0.5532], ["Si", 0.6667, 0.1673, 0.5529], ["Si", 0.8332, 0.5002, 0.553], ["Si", 0.0002, 0.8333, 0.5528], ["Si", 0.9997, 0.3328, 0.5534], ["C", 0.1667, 0.5, 0.5393], ["C", 0.3333, 0.8333, 0.5393], ["C", 0.1667, 1.0, 0.5393], ["C", 0.3333, 0.3333, 0.5393], ["C", 0.5, 0.6667, 0.5393], ["C", 0.5, 0.1667, 0.5393], ["C", 0.6667, 0.5, 0.5393], ["C", 0.8333, 0.8333, 0.5393], ["C", 0.6667, 1.0, 0.5393], ["C", 0.8333, 0.3333, 0.5393], ["C", 0.0, 0.6667, 0.5393], ["C", 0.0, 0.1667, 0.5393], ["Si", 0.1667, 0.5, 0.4972], ["Si", 0.3333, 0.8333, 0.4972], ["Si", 0.1667, 1.0, 0.4972], ["Si", 0.3333, 0.3333, 0.4972], ["Si", 0.5, 0.6667, 0.4972], ["Si", 0.5, 0.1667, 0.4972], ["Si", 0.6667, 0.5, 0.4972], ["Si", 0.8333, 0.8333, 0.4972], ["Si", 0.6667, 1.0, 0.4972], ["Si", 0.8333, 0.3333, 0.4972], ["Si", 0.0, 0.6667, 0.4972], ["Si", 0.0, 0.1667, 0.4972], ["C", 0.1667, 0.6667, 0.4832], ["C", 0.3333, 0.0, 0.4832], ["C", 0.1667, 0.1667, 0.4832], ["C", 0.3333, 0.5, 0.4832], ["C", 0.5, 0.8333, 0.4832], ["C", 0.5, 0.3333, 0.4832], ["C", 0.6667, 0.6667, 0.4832], ["C", 0.8333, 0.0, 0.4832], ["C", 0.6667, 0.1667, 0.4832], ["C", 0.8333, 0.5, 0.4832], ["C", 0.0, 0.8333, 0.4832], ["C", 0.0, 0.3333, 0.4832], ["Si", 0.1667, 0.6667, 0.4412], ["Si", 0.3333, 0.0, 0.4412], ["Si", 0.1667, 0.1667, 0.4412], ["Si", 0.3333, 0.5, 0.4412], ["Si", 0.5, 0.8333, 0.4412], ["Si", 0.5, 0.3333, 0.4412], ["Si", 0.6667, 0.6667, 0.4412], ["Si", 0.8333, 0.0, 0.4412], ["Si", 0.6667, 0.1667, 0.4412], ["Si", 0.8333, 0.5, 0.4412], ["Si", 0.0, 0.8333, 0.4412], ["Si", 0.0, 0.3333, 0.4412], ["C", 1.0, 0.5, 0.4274], ["C", 0.1667, 0.8333, 0.4274], ["C", 0.0, 0.0, 0.4274], ["C", 0.1667, 0.3333, 0.4274], ["C", 0.3333, 0.6667, 0.4274], ["C", 0.3333, 0.1667, 0.4274], ["C", 0.5, 0.5, 0.4274], ["C", 0.6667, 0.8333, 0.4274], ["C", 0.5, 1.0, 0.4274], ["C", 0.6667, 0.3333, 0.4274], ["C", 0.8333, 0.6667, 0.4274], ["C", 0.8333, 0.1667, 0.4274], ["Si", 1.0, 0.5, 0.3853], ["Si", 0.1667, 0.8333, 0.3853], ["Si", 0.0, 0.0, 0.3853], ["Si", 0.1667, 0.3333, 0.3853], ["Si", 0.3333, 0.6667, 0.3853], ["Si", 0.3333, 0.1667, 0.3853], ["Si", 0.5, 0.5, 0.3853], ["Si", 0.6667, 0.8333, 0.3853], ["Si", 0.5, 1.0, 0.3853], ["Si", 0.6667, 0.3333, 0.3853], ["Si", 0.8333, 0.6667, 0.3853], ["Si", 0.8333, 0.1667, 0.3853], ["C", 0.1667, 0.6667, 0.3712], ["C", 0.3333, 0.0, 0.3712], ["C", 0.1667, 0.1667, 0.3712], ["C", 0.3333, 0.5, 0.3712], ["C", 0.5, 0.8333, 0.3712], ["C", 0.5, 0.3333, 0.3712], ["C", 0.6667, 0.6667, 0.3712], ["C", 0.8333, 0.0, 0.3712], ["C", 0.6667, 0.1667, 0.3712], ["C", 0.8333, 0.5, 0.3712], ["C", 0.0, 0.8333, 0.3712], ["C", 0.0, 0.3333, 0.3712], ["H", 0.1667, 0.6667, 0.3475], ["H", 0.3333, 0.0, 0.3475], ["H", 0.1667, 0.1667, 0.3475], ["H", 0.3333, 0.5, 0.3475], ["H", 0.5, 0.8333, 0.3475], ["H", 0.5, 0.3333, 0.3475], ["H", 0.6667, 0.6667, 0.3475], ["H", 0.8333, 0.0, 0.3475], ["H", 0.6667, 0.1667, 0.3475], ["H", 0.8333, 0.5, 0.3475], ["H", 0.0, 0.8333, 0.3475], ["H", 0.0, 0.3333, 0.3475], ["Si", 0.0013, 0.5019, 0.9995], ["Si", 0.1687, 0.8334, 0.0022], ["Si", 0.9964, 0.9985, 0.001], ["Si", 0.1672, 0.3335, 1.0], ["Si", 0.3347, 0.666, 0.0011], ["Si", 0.3363, 0.1674, 0.0007], ["Si", 0.5025, 0.5014, 0.0014], ["Si", 0.6695, 0.8347, 0.0003], ["Si", 0.5043, 0.0051, 0.998], ["Si", 0.6676, 0.3343, 0.999], ["Si", 0.8282, 0.6632, 0.999], ["Si", 0.8434, 0.172, 0.998], ["C", 0.1692, 0.6675, 0.0146], ["C", 0.3361, 0.0012, 0.0142], ["C", 0.167, 0.1663, 0.0134], ["C", 0.3349, 0.4998, 0.0141], ["C", 0.5009, 0.8355, 0.0125], ["C", 0.5016, 0.334, 0.0141], ["C", 0.6667, 0.6671, 0.0148], ["C", 0.8339, 0.0023, 0.0143], ["C", 0.6721, 0.1694, 0.0121], ["C", 0.8334, 0.4998, 0.0132], ["C", 0.9984, 0.8311, 0.0134], ["C", 0.0042, 0.3374, 0.014], ["Si", 0.1671, 0.6665, 0.0564], ["Si", 0.3343, 0.0003, 0.056], ["Si", 0.1664, 0.1666, 0.0558], ["Si", 0.3334, 0.4998, 0.0562], ["Si", 0.5001, 0.8341, 0.0554], ["Si", 0.5005, 0.3333, 0.0561], ["Si", 0.6668, 0.6666, 0.0562], ["Si", 0.8333, 0.0007, 0.0559], ["Si", 0.6681, 0.1673, 0.055], ["Si", 0.833, 0.4995, 0.0555], ["Si", 0.9989, 0.8323, 0.0558], ["Si", 0.0005, 0.3339, 0.0557], ["C", 0.1667, 0.5, 0.0698], ["C", 0.3333, 0.8333, 0.0698], ["C", 0.1667, 1.0, 0.0698], ["C", 0.3333, 0.3333, 0.0698], ["C", 0.5, 0.6667, 0.0698], ["C", 0.5, 0.1667, 0.0698], ["C", 0.6667, 0.5, 0.0698], ["C", 0.8333, 0.8333, 0.0698], ["C", 0.6667, 1.0, 0.0698], ["C", 0.8333, 0.3333, 0.0698], ["C", 0.0, 0.6667, 0.0698], ["C", 0.0, 0.1667, 0.0698], ["Si", 0.1667, 0.5, 0.1119], ["Si", 0.3333, 0.8333, 0.1119], ["Si", 0.1667, 1.0, 0.1119], ["Si", 0.3333, 0.3333, 0.1119], ["Si", 0.5, 0.6667, 0.1119], ["Si", 0.5, 0.1667, 0.1119], ["Si", 0.6667, 0.5, 0.1119], ["Si", 0.8333, 0.8333, 0.1119], ["Si", 0.6667, 1.0, 0.1119], ["Si", 0.8333, 0.3333, 0.1119], ["Si", 0.0, 0.6667, 0.1119], ["Si", 0.0, 0.1667, 0.1119], ["C", 0.1667, 0.6667, 0.1259], ["C", 0.3333, 0.0, 0.1259], ["C", 0.1667, 0.1667, 0.1259], ["C", 0.3333, 0.5, 0.1259], ["C", 0.5, 0.8333, 0.1259], ["C", 0.5, 0.3333, 0.1259], ["C", 0.6667, 0.6667, 0.1259], ["C", 0.8333, 0.0, 0.1259], ["C", 0.6667, 0.1667, 0.1259], ["C", 0.8333, 0.5, 0.1259], ["C", 0.0, 0.8333, 0.1259], ["C", 0.0, 0.3333, 0.1259], ["Si", 0.1667, 0.6667, 0.1679], ["Si", 0.3333, 0.0, 0.1679], ["Si", 0.1667, 0.1667, 0.1679], ["Si", 0.3333, 0.5, 0.1679], ["Si", 0.5, 0.8333, 0.1679], ["Si", 0.5, 0.3333, 0.1679], ["Si", 0.6667, 0.6667, 0.1679], ["Si", 0.8333, 0.0, 0.1679], ["Si", 0.6667, 0.1667, 0.1679], ["Si", 0.8333, 0.5, 0.1679], ["Si", 0.0, 0.8333, 0.1679], ["Si", 0.0, 0.3333, 0.1679], ["C", 1.0, 0.5, 0.1818], ["C", 0.1667, 0.8333, 0.1818], ["C", 0.0, 0.0, 0.1818], ["C", 0.1667, 0.3333, 0.1818], ["C", 0.3333, 0.6667, 0.1818], ["C", 0.3333, 0.1667, 0.1818], ["C", 0.5, 0.5, 0.1818], ["C", 0.6667, 0.8333, 0.1818], ["C", 0.5, 1.0, 0.1818], ["C", 0.6667, 0.3333, 0.1818], ["C", 0.8333, 0.6667, 0.1818], ["C", 0.8333, 0.1667, 0.1818], ["Si", 1.0, 0.5, 0.2239], ["Si", 0.1667, 0.8333, 0.2239], ["Si", 0.0, 0.0, 0.2239], ["Si", 0.1667, 0.3333, 0.2239], ["Si", 0.3333, 0.6667, 0.2239], ["Si", 0.3333, 0.1667, 0.2239], ["Si", 0.5, 0.5, 0.2239], ["Si", 0.6667, 0.8333, 0.2239], ["Si", 0.5, 1.0, 0.2239], ["Si", 0.6667, 0.3333, 0.2239], ["Si", 0.8333, 0.6667, 0.2239], ["Si", 0.8333, 0.1667, 0.2239], ["C", 0.1667, 0.6667, 0.2379], ["C", 0.3333, 0.0, 0.2379], ["C", 0.1667, 0.1667, 0.2379], ["C", 0.3333, 0.5, 0.2379], ["C", 0.5, 0.8333, 0.2379], ["C", 0.5, 0.3333, 0.2379], ["C", 0.6667, 0.6667, 0.2379], ["C", 0.8333, 0.0, 0.2379], ["C", 0.6667, 0.1667, 0.2379], ["C", 0.8333, 0.5, 0.2379], ["C", 0.0, 0.8333, 0.2379], ["C", 0.0, 0.3333, 0.2379], ["H", 0.1667, 0.6667, 0.2617], ["H", 0.3333, 0.0, 0.2617], ["H", 0.1667, 0.1667, 0.2617], ["H", 0.3333, 0.5, 0.2617], ["H", 0.5, 0.8333, 0.2617], ["H", 0.5, 0.3333, 0.2617], ["H", 0.6667, 0.6667, 0.2617], ["H", 0.8333, 0.0, 0.2617], ["H", 0.6667, 0.1667, 0.2617], ["H", 0.8333, 0.5, 0.2617], ["H", 0.0, 0.8333, 0.2617], ["H", 0.0, 0.3333, 0.2617], ["O", 0.8277, 0.6772, 0.6443], ["O", 0.9838, 0.3551, 0.6944], ["O", 0.0756, 0.5554, 0.8605], ["O", 0.0905, 0.97, 0.7503], ["O", 0.8801, 0.1883, 0.9631], ["O", 0.7164, 0.1522, 0.6965], ["Al", 0.1524, 0.3638, 0.6819], ["O", 0.2047, 0.7092, 0.9124], ["O", 0.7056, 0.6236, 0.9116], ["O", 0.9936, 0.9935, 0.9642], ["Al", 0.7003, 0.0012, 0.8977], ["O", 0.6389, 0.7041, 0.8455], ["Al", 0.0743, 0.2319, 0.7729], ["O", 0.2224, 0.2868, 0.7486], ["O", 0.1184, 0.3007, 0.8538], ["Al", 0.1852, 0.6402, 0.7633], ["Al", 0.2863, 0.691, 0.6857], ["O", 0.504, 0.0074, 0.6433], ["Al", 0.1684, 0.6692, 0.9483], ["Hf", 0.1074, 0.9537, 0.8754], ["Hf", 0.9289, 0.1407, 0.8293], ["O", 0.1265, 0.6771, 0.7018], ["O", 0.4573, 0.3025, 0.79], ["O", 0.16, 0.9673, 0.699], ["O", 0.0129, 0.3151, 0.7975], ["O", 0.7957, 0.9466, 0.6917], ["O", 0.5385, 0.4959, 0.647], ["O", 0.9759, 0.4739, 0.645], ["O", 0.3136, 0.5897, 0.7601], ["Al", 0.1022, 0.8245, 0.7258], ["O", 0.3826, 0.7727, 0.8554], ["O", 0.3163, 0.643, 0.9634], ["O", 0.3042, 0.1435, 0.6458], ["O", 0.0001, 0.8631, 0.9128], ["O", 0.6958, 0.3661, 0.7533], ["O", 0.463, 0.0704, 0.8383], ["Hf", 0.1642, 0.9981, 0.941], ["Al", 0.0929, 0.9648, 0.7896], ["Al", 0.2247, 0.7133, 0.8759], ["O", 0.8018, 0.4606, 0.6911], ["O", 0.1724, 0.8279, 0.9649], ["O", 0.89, 0.1383, 0.7538], ["Al", 0.1619, 0.9861, 0.6604], ["O", 0.5072, 0.025, 0.962], ["Hf", 0.8359, 0.3313, 0.7775], ["O", 0.5546, 0.3562, 0.9118], ["O", 0.624, 0.3467, 0.8507], ["O", 0.693, 0.7881, 0.7531], ["Al", 0.0355, 0.3857, 0.8735], ["Al", 0.9571, 0.5317, 0.7142], ["O", 0.2477, 0.8274, 0.748], ["Al", 0.5589, 0.8139, 0.8441], ["Hf", 0.674, 0.9417, 0.7763], ["Hf", 0.2555, 0.3159, 0.8858], ["O", 0.7153, 0.6665, 0.6916], ["O", 0.3879, 0.1395, 0.7327], ["Al", 0.6475, 0.4933, 0.9416], ["Al", 0.8059, 0.8209, 0.6649], ["O", 0.4313, 0.87, 0.6999], ["O", 0.85, 0.4595, 0.8086], ["Al", 0.2012, 0.1195, 0.7252], ["Hf", 0.7883, 0.8301, 0.9299], ["O", 0.924, 0.678, 0.7326], ["Al", 0.8303, 0.3331, 0.6663], ["Hf", 0.9851, 0.6341, 0.8283], ["Hf", 0.3358, 0.8767, 0.8182], ["Hf", 0.7163, 0.6379, 0.734], ["Al", 0.8282, 0.8074, 0.8327], ["O", 0.5105, 0.8495, 0.8068], ["O", 0.3716, 0.4917, 0.9097], ["O", 0.1489, 0.1565, 0.9168], ["O", 0.2617, 0.0078, 0.8042], ["O", 0.5632, 0.0144, 0.7543], ["O", 0.7993, 0.6489, 0.9629], ["O", 0.1629, 0.8387, 0.6447], ["O", 0.3385, 0.1582, 0.964], ["O", 0.667, 0.8369, 0.6446], ["O", 0.8122, 0.1656, 0.646], ["Al", 0.4151, 0.973, 0.7322], ["O", 0.8666, 0.05, 0.9147], ["O", 0.6828, 0.3465, 0.6452], ["O", 0.1635, 0.6915, 0.8003], ["O", 0.1813, 0.3414, 0.9628], ["O", 0.1063, 0.1918, 0.7002], ["O", 0.9601, 0.7988, 0.8069], ["O", 0.3128, 0.0291, 0.9104], ["O", 0.2542, 0.1446, 0.8617], ["O", 0.6515, 0.342, 0.9622], ["O", 0.0758, 0.1157, 0.8001], ["O", 0.5058, 0.465, 0.737], ["Hf", 0.6283, 0.527, 0.8719], ["O", 0.4262, 0.4103, 0.8548], ["Al", 0.5088, 0.3049, 0.7533], ["Hf", 0.6153, 0.9726, 0.6717], ["O", 0.9864, 0.9663, 0.6469], ["O", 0.6867, 0.9917, 0.8576], ["O", 0.1709, 0.825, 0.8541], ["O", 0.9524, 0.9672, 0.8543], ["O", 0.017, 0.5237, 0.9638], ["Al", 0.3393, 0.4766, 0.7372], ["Al", 0.6985, 0.5126, 0.6645], ["Al", 0.0077, 0.2049, 0.9348], ["O", 0.7402, 0.1509, 0.8071], ["O", 0.6297, 0.1248, 0.8989], ["O", 0.6779, 0.8317, 0.9649], ["O", 0.8734, 0.2653, 0.8583], ["O", 0.3319, 0.681, 0.6488], ["O", 0.8403, 0.6564, 0.854], ["Al", 0.34, 0.4976, 0.9467], ["O", 0.1625, 0.3338, 0.6456], ["O", 0.7983, 0.9329, 0.8097], ["Hf", 0.8933, 0.1408, 0.7093], ["O", 0.4964, 0.4998, 0.9638], ["Hf", 0.4134, 0.2347, 0.8299], ["Hf", 0.5086, 0.1606, 0.93], ["Hf", 0.6653, 0.1821, 0.8521], ["O", 0.6286, 0.8203, 0.9055], ["O", 0.075, 0.3529, 0.9087], ["O", 0.2873, 0.52, 0.7011], ["O", 0.0078, 0.4921, 0.7507]]}, "definitions": "The barrier for holes is the channel's valence edge less the insulator's, and that for electrons is the insulator's conduction edge less the channel's. By our own rule, the glass's valence edge passes over one filled level for every 20 anions, which in oxides usually puts it 0.2 to 0.7 eV under the highest, and with nitrogen can put it further. Its conduction edge passes over up to as many empty levels that are spread over fewer than ten atoms.", "run_times": ["r²SCAN and HSE06 on the channel's crystal (8 atoms): 8 s on 16 vCPUs (Intel Xeon).", "melt, quench and vibrations of the glass with PET-MAD, 6 runs (108 atoms): 1,012 to 2,528 s each on 4 vCPUs (AMD EPYC, Intel Xeon).", "r²SCAN relaxation of the glass in the DFT code, 6 runs (108 atoms): 90 to 277 s each on 16 vCPUs (AMD EPYC, Intel Xeon).", "levels of the glass in the DFT code, once with HSE06 and twice with dielectric-dependent PBE0, 6 runs (108 atoms): 257 to 540 s each on 16 vCPUs (AMD EPYC, Intel Xeon).", "melt and quench of the insulator on the channel with PET-MAD, 10 runs (288 atoms): 1,234 to 1,736 s each on 16 vCPUs (AMD EPYC).", "r²SCAN relaxation of the stack in the DFT code, 10 runs (384 atoms): 197 to 408 s each on 16 vCPUs (AMD EPYC, Intel Xeon)."]}